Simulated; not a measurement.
{"formula": "LaTi2Sn", "space_group": "Cmcm", "property": "electric field gradients and quadrupole couplings", "method": {"name": "r²SCAN", "program": "dft", "known_error": "In our tests on 74 crystals, none a known magnet or with a U, 83 quadrupole couplings lay typically 10% from the measured ones, but small ones can be far off, and in four salts with nearly degenerate d orbitals Fe's Mössbauer splittings were mostly 1.6 to 3 times too large."}, "notes": ["The gradients are for atoms at rest. Vzz is the tensor's principal value of largest size. A coupling is the size of eQVzz/h, for the isotope's tabulated quadrupole moment Q (Stone, IAEA, INDC(NDS)-0833, 2021). A site's number counts its element's sites in the structure's order.", "Spin–orbit coupling is left out, which can move the gradients at and beside Sn. In our tests it moved some heavy elements' by next to nothing, and Bi's in Bi₂Se₃ by over half.", "The gradients are those of the magnetic state, whose order, uneven filling of the orbitals or slight distortion can give a site a gradient or an asymmetry that the structure's symmetry forbids. Where it makes a site's atoms differ, the largest is given. An NQR line leaves out the hyperfine field of that order, which would split it.", "The remaining notes are on the crystal's structure and ground state.", "r²SCAN can give a metal moments that are too large, or that the real one lacks, and can choose the wrong order."], "caution": "Some of these results are doubtful; see the notes after them.", "values": {"sites": {"La": {"Vzz_1e21_V_per_m2": 2.06, "asymmetry": 0.08, "Vzz_axis": "along b (towards a neighbouring Sn)", "isotope": "139La", "quadrupole_coupling_size_MHz": 10.3, "highest_NQR_line_MHz": 2.2}, "Ti1": {"Vzz_1e21_V_per_m2": -0.48, "asymmetry": 0.1, "isotope": "49Ti", "quadrupole_coupling_size_MHz": 2.85, "highest_NQR_line_MHz": 0.61}, "Ti2": {"Vzz_1e21_V_per_m2": 0.67, "asymmetry": 0.27, "isotope": "49Ti", "quadrupole_coupling_size_MHz": 3.99, "highest_NQR_line_MHz": 0.848}, "Sn": {"Vzz_1e21_V_per_m2": 5.76, "asymmetry": 0.07}}}, "structure": {"cell": {"a": 4.349, "b": 20.939, "c": 4.327}, "sites": [["La", "4c", 0, 0.19, 0.25], ["Ti", "4c", 0, 0.5438, 0.25], ["Ti", "4c", 0, 0.9574, 0.25], ["Sn", "4c", 0, 0.3615, 0.25]], "relaxed_in": "r²SCAN", "starting_structure": "a guess, made by putting other elements into a known structure and scaling its cell"}, "ground_state": {"method": "r²SCAN", "program": "dft", "energy_above_hull_meV_per_atom": 59, "magnetic_order": "ferromagnetic", "kind_of_order_is_decided_in_this_method": false}, "notes_on_the_results": {"notes": ["At Ti1, Ti2 and Sn, a coarser mesh of k-points may change the gradient by up to a quarter, or by 0.04 × 10²¹ V/m² where it is small.", "The remaining notes are on the crystal's structure and ground state.", "The crystal's relaxation moved far from the starting structure.", "The magnetic order is undecided, since the lowest states are too close to rank with confidence."]}, "run_times": {"this_property": ["r²SCAN single point with electric field gradients, 2 runs (8 atoms, spin-polarised): 52 s (900 k-points) and 1.8 min (2,160 k-points) on 16 vCPUs (AMD EPYC)."]}}